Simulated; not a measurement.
{"formula": "Pb3Mn5V2O16", "space_group": "P-3m1", "property": "magnetic ground state among collinear orders", "method": {"name": "r²SCAN+U (U = 1.7 eV on Mn and 1 eV on V)", "program": "dft", "known_error": "On oxides and halides with a U in our tests, it told rightly whether a magnet has a net moment or is an antiferromagnet in 158 of 184, missed measured ordered moments by 0.3 μB on average, and gave an order to 10 of 11 that really have none. Its competing phases and elements may have used one too. Put on one zero, their energies agreed within 0.13 meV per atom in nine of ten, but about one magnetic run in fifty ended in another state."}, "notes": ["The moments are spins alone, and a site's is that within a sphere whose radius is about 0.4 of its atom's shortest bond.", "A label such as Mn1 counts that element's sites, in the structure's order.", "The values with spin–orbit coupling rest on a further run, with no atom moved and the spins started along c. All the others leave it out.", "In our tests on oxides of divalent Mn or Ni, the gap in r²SCAN with a U was mostly too narrow, by up to 1.8 eV."], "caution": "Some of these results are doubtful; see the notes after them.", "structure": {"cell": {"a": 5.732, "c": 11.391}, "sites": [["Pb", "1a", 0, 0, 0], ["Pb", "2d", "1/3", "2/3", 0.2354], ["Mn", "2c", 0, 0, 0.3091], ["Mn", "3f", 0.5, 0, 0.5], ["V", "2d", "1/3", "2/3", 0.8628], ["O", "2d", "1/3", "2/3", 0.0088], ["O", "2d", "1/3", "2/3", 0.5844], ["O", "6i", 0.1664, 0.8336, 0.8168], ["O", "6i", 0.1773, 0.8227, 0.4071]], "relaxed_in": "r²SCAN+U (U = 1.7 eV on Mn and 1 eV on V)", "starting_structure": "a measured one from the Crystallography Open Database"}, "values": {"magnetic_order": "ferromagnetic", "kind_of_order_is_decided_in_this_method": false, "net_moment_μB_per_formula_unit": 19.0, "magnetisation_T": 0.68, "site_moments_μB": {"Mn1": 4.07, "Mn2": 2.81, "V": 0.07, "O2": -0.05}, "with_spin_orbit": {"sizes_of_spin_moments_μB": {"Mn": {"from": 2.81, "to": 4.07}}, "net_spin_moment_μB_per_formula_unit": 18.99}, "without_it_on_the_same_k_points": {"sizes_of_spin_moments_μB": {"Mn": {"from": 2.81, "to": 4.07}}, "net_spin_moment_μB_per_formula_unit": 19.0}, "list_of_orders": [{"order": "parallel spins", "energy_meV_per_magnetic_atom": 0}, {"order": "spins opposed in none of the Mn2–Mn2 pairs at 2.87 Å, none of the Mn1–Mn2 pairs at 3.60 Å, none of the Mn2–Mn2 pairs at 4.96 Å and all of the Mn1–Mn1 pairs at 7.04 Å", "energy_meV_per_magnetic_atom": 0.0}, {"order": "spins opposed in 1/3 of the Mn2–Mn2 pairs at 2.87 Å, 1/3 of the Mn1–Mn2 pairs at 3.60 Å, 2/3 of the Mn2–Mn2 pairs at 4.96 Å and none of the Mn1–Mn1 pairs at 7.04 Å", "energy_meV_per_magnetic_atom": 12.1}]}, "ground_state": {"method": "r²SCAN+U", "program": "dft", "energy_above_hull_meV_per_atom": 0}, "notes_on_the_results": {"notes": ["By their coarse meshes of k-points, the list's energies can be several meV off.", "The magnetic order is undecided, since the lowest states are too close to rank with confidence. One of them has opposed spins and no net moment, and the values are for another.", "This is the lowest state found from 12 collinear starts. The list's distances and energies, per Mn, are from rougher runs with fewer k-points, on the structure relaxed from parallel spins. With the full k-points, and relaxed only where that promised a gain, the best other state lies within 0.1 meV per Mn of it. The list leaves out further states, from +13.9 up."]}}